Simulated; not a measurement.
{"formula": "VW3Cr2", "space_group": "P4/mmm", "property": "optical response and colour of a metal", "method": {"name": "r²SCAN", "program": "dft", "known_error": "In our tests on 21 metals, its reflectance near 633 nm missed the measured one by 4 percentage points in the median, but by 19 to 28 in copper, TiN and AuAl₂, and in an earlier test by 38 in VN."}, "notes": ["The spectrum is that of independent particles, without local fields or spin–orbit coupling. The free electrons' damping isn't calculated, but taken as 0.1 eV. The transitions between bands are smeared by 0.1 eV, and their lifetimes, which would smooth peaks and dips, are left out.", "A reflectance is a flat surface's at normal incidence, and the colour is that of its mirror reflection in daylight. They and ε are means over polarisations. The film is free-standing and has that mean ε, and the sunlight is AM1.5G. The sphere is far smaller than the wavelength, and a value for a range is a mean over photon energy.", "The lowest plasmon is taken as the first energy at which ε₁ rises through zero with an ε₂ under 2, or under 5 if that zero is sharp. The strongest peak of energy loss can lie far higher. Over 8 eV ε₁ often grazes zero, so the plasmon can be many eV wide, and another zero could have counted. Its energy hasn't been tested against measurement.", "The remaining notes are on the crystal's structure and ground state.", "r²SCAN puts the magnetic metals Cr, Fe and Co too low in energy beside many of their compounds, so one that has been made can seem unstable, most of all where that element is among its competing phases."], "structure": {"cell": {"a": 3.027, "c": 9.11}, "sites": [["V", "1a", 0, 0, 0], ["W", "1d", 0.5, 0.5, 0.5], ["W", "2h", 0.5, 0.5, 0.1707], ["Cr", "2g", 0, 0, 0.3351]], "relaxed_in": "r²SCAN", "starting_structure": "a calculated one from the Alexandria database"}, "values": {"unscreened_plasma_energy_of_free_electrons_eV": 5.93, "least_unscreened_plasma_energy_over_polarisations_eV": 5.81, "polarisation_of_plasmon_and_onset": "none, as they are those of the mean ε", "lowest_plasmon_eV": 12.3, "interband_onset_eV": null, "reflectance_percent": {"450 nm": 57, "550 nm": 57, "633 nm": 56, "650 nm": 56}, "permittivity_at_633_nm": {"ε1": 5.9, "ε2": 28}, "interband_ε2": {"0.5 eV": 31, "0.75 eV": 40, "1 eV": 48, "1.25 eV": 40, "1.5 eV": 31, "2 eV": 28, "3 eV": 24, "5 eV": 23}, "colour_CIELAB": {"L*": 80, "a*": -1, "b*": 0, "C*": 1}, "sunlight_absorbed_by_an_opaque_piece_percent": 38, "daylight_through_a_10_nm_film_percent": 14, "width_of_hyperbolic_range_eV": 0.0, "absorption_of_a_small_sphere_in_water_um2_per_um3": {"400 to 700 nm": 9.1, "700 to 1350 nm": 4.0}, "mean_interband_ε2_from_800_to_2500_nm": 40}, "ground_state": {"method": "r²SCAN", "program": "dft", "energy_above_hull_meV_per_atom": 119, "magnetic_order": "none"}, "notes_on_the_results": {"notes": ["The free electrons' plasma energy is 5.93 eV (6.0 across c and 5.8 along c). The mean ε₁ first rises through zero at 1.64 eV, but with an ε₂ of 29 that is too damped to count as a plasmon. The lowest zero that is sharp, or has little loss, is the plasmon at 12.30 eV.", "Up to 8 eV, the mean ε₂ of the transitions between bands has local peaks of 48 at 1.0 eV and 24 at 5.0 eV. It is already over 1 at 0.3 eV, the lowest energy that is looked at, so no onset is given. A clear window, in which it stays under 1 just above the plasmon, is looked for only where the plasmon lies under 5 eV.", "The absorption of a small sphere of it in water has no strong, clear peak between 0.5 and 5 eV, but rises to 22 μm² per μm³ by 5 eV. The sphere's plasmon needs ε₁ near −3.5 and a small ε₂.", "From 3.42 eV to 3.58 eV, ε₁ is negative for one polarisation and positive for another, and that is the widest of several such stretches. But to count as hyperbolic it has to be larger in size than ε₂ in both, and no such range is 0.05 eV wide. Within that stretch it comes nearest at 3.51 eV, where ε is −0.47 + 22i across c and 0.43 + 22i along c."]}, "run_times": {"this_property": ["r²SCAN single point with independent-particle optics (6 atoms, 726 k-points, 363-point k-mesh for the optics, 100 bands, k·p interpolation between the k-points): 65 s on 4 vCPUs (AMD EPYC)."]}}